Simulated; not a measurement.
{"formula": "SrPd2Ag3", "space_group": "P6/mmm", "property": "relaxed structure and formation energy", "method": {"name": "r²SCAN", "program": "dft", "known_error": "On alloys and other crystals with few anions or none in our tests, it missed measured formation enthalpies by 0.05 eV per atom and volumes by 1.5% on average. Its competing phases and elements may have used one too. Put on one zero, their energies agreed within 0.13 meV per atom in nine of ten, but about one magnetic run in fifty ended in another state."}, "notes": ["A learned potential took the relaxation's first steps, and DFT finished it. No distortion of lower symmetry was looked for, except any that an order of spins or orbitals brings, so the crystal may be unstable against one.", "The hull is built from a list of measured and predicted phases of these elements, in the same method. Most of those were relaxed by a learned potential and then loosely by DFT, which in a few left the potential's cell as it was.", "In our tests the cohesive energies of 22 transition metals missed by 0.4 eV per atom on average, and a compound carries its elements' errors in proportion.", "The states at the Fermi level are averaged over about 0.1 eV.", "The relaxed crystal is itself among the listed phases, one from the Materials Project."], "values": {"formation_energy_eV_per_atom": -0.335, "energy_above_hull_meV_per_atom": 8, "cohesive_energy_eV_per_atom": 3.44, "band_gap_eV": 0.0, "states_at_fermi_level_per_eV_per_atom": 0.29, "unenhanced_sommerfeld_coefficient_mJ_per_K2_per_mol_of_atoms": 0.68, "density_g_per_cm3": 8.56, "volume_Å3_per_atom": 20.19, "magnetic_order": "none", "dimensions_of_bonding": 3, "is_polar": false, "nearest_neighbours_Å": {"Ag–Ag": 2.78, "Pd–Ag": 2.78, "Sr–Pd": 3.21}, "neighbours": {"Sr": "6 Pd at 3.21 Å and 12 Ag at 3.58 Å", "Pd": "6 Ag at 2.78 Å, 3 Sr at 3.21 Å and 3 Pd at 3.21 Å", "Ag": "4 Ag at 2.78 Å, 4 Pd at 2.78 Å and 4 Sr at 3.58 Å [icosahedron]"}, "lowest_mixture_of_other_formulas": [{"formula": "Sr3Pd7Ag2", "space_group": "R-3m", "share_of_atoms": 0.5, "formation_energy_eV_per_atom": -0.537, "structure_is_from": "Alexandria"}, {"formula": "SrPdAg4", "space_group": "P-6m2", "share_of_atoms": 0.25, "formation_energy_eV_per_atom": -0.274, "structure_is_by_analogy": true}, {"formula": "Ag", "share_of_atoms": 0.25}], "energy_above_that_mixture_meV_per_atom": 3}, "structure": {"cell": {"a": 5.553, "c": 4.535}, "sites": [["Sr", "1a", 0, 0, 0], ["Pd", "2c", "1/3", "2/3", 0], ["Ag", "3g", 0.5, 0, 0.5]], "relaxed_in": "r²SCAN", "before_relaxation": {"source": "a calculated one from the Materials Project", "space_group": "P6/mmm", "cell": {"a": 5.549, "c": 4.556}, "sites": [["Sr", "1a", 0, 0, 0], ["Pd", "2c", "1/3", "2/3", 0], ["Ag", "3g", 0.5, 0, 0.5]]}}, "notes_on_the_results": {"notes": ["The formation energy is relative to fcc Sr (ferromagnetic in r²SCAN, unlike the real metal; the moments lower it by about 8 meV per atom), fcc Pd (ferromagnetic in r²SCAN, unlike the real metal; the moments lower it by about 10 meV per atom) and fcc Ag.", "The crystal lies 8 meV per atom above another structure of this formula, one from our own calculations in space group Amm2. That structure has a formation energy of −0.342 eV per atom and 20.2 Å³ per atom, and is listed with 6 atoms in its primitive cell. On its own mesh of k-points, that structure's gap is zero in r²SCAN.", "No lower state came from starting with parallel spins."]}, "run_times": {"relaxation_and_ground_state": ["The learned potential PET-MAD, first guess at the structure, which DFT may not use (6 atoms): 13 s on 4 vCPUs (Intel Xeon).", "r²SCAN single point, 5 runs (6 atoms): from 5 s (392 k-points, light settings) to 10 s (891 k-points) on 4 vCPUs, summing to 37 s.", "r²SCAN relaxation, 2 runs (6 atoms, 4 steps): 10 s (392 k-points) and 39 s (891 k-points) on 4 vCPUs.", "r²SCAN single point with band energies (6 atoms, 441 k-points, bands at 166 k-points): 15 s on 4 vCPUs (Intel Xeon Platinum 8488C).", "Together these used 7.6 vCPU-minutes."]}}